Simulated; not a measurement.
{"formula": "YAl3N4", "space_group": "Cm", "property": "a dopant's or impurity's charge states, levels and formation energy", "of": {"defect": "K on Al's site", "site": ["Al", "2a", 0.7508, 0, 0.414]}, "series": ["Guests on Al's site in YAl3N4 (Cm)", "K on Al's site in different crystals"], "results": {"r²SCAN": {"method": {"name": "r²SCAN supercell at one k-point, searched from several starting structures in PBEsol, corrected for its size, and set against HSE06's band edges, with the energies of the states that are stable or nearly so from a larger supercell of 144 atoms", "program": "VASP 6.6.1 for the supercells and the alignment of the band edges, and our DFT code for the host's permittivities, gap in HSE06 and competing phases, with our own scripts for the search, the relaxations and the size correction", "known_error": "As it's run here, against 16 measured levels of s and p elements on a site (12 in Si or Ge), this method was 0.09 eV off on average, or 7% of the gap (34% at worst), where guessing mid-gap is 31% off. That passed our mark. It gave no value for 2 more. The tests of the method as it's run here weren't blind: the calculation, and our rules for which values count, were refined after results on those cases had been seen, though nothing was fitted to them. Localised holes have come out as much as 0.8 eV too deep, which for Zn in Ga₂O₃ was 108% of the measured depth. Formation energies were checked only for 8 interstitial 3d metals in Si, and were 0.43 eV (16%) from measured ones on average, and mostly too low.", "formation_energies": "They are VASP's, all lowered by 0.02 eV, which is our DFT code's difference from it on single points at a charge of −2, each with its own elements. That is because VASP's PAW files here are lighter."}, "values": {"host_band_gap_in_HSE06_eV": 3.71, "stable_charges": null, "transition_levels": [{"charges": "+4/+3", "above_valence_band_eV": 1.1, "below_conduction_band_eV": 2.61}, {"charges": "+3/+2", "above_valence_band_eV": null, "below_conduction_band_eV": null}, {"charges": "+2/-1", "above_valence_band_eV": null, "below_conduction_band_eV": null}, {"charges": "-1/-2", "rests_on": "the carrier's orbital in the distorted cell without it, which avoids self-interaction", "above_valence_band_eV": 1.57, "below_conduction_band_eV": 2.13, "kind": "hole localised at the defect"}], "formation_energy_with_fermi_level_at_valence_band_top_eV": {"+4": -0.89, "+3": 0.21, "+2": null, "0": 4.74, "-1": 5.96, "-2": 7.54}, "formation_energy_with_fermi_level_in_mid_gap_eV": 3.83, "growth_for_these_energies": {"favours_the_defect": "most", "chemical_potentials_from_elements_at_0_K_eV": {"K": 0.0, "Al": -2.23}, "in_equilibrium_with": ["the phases into which the crystal would decompose, in its place", "elemental K", "N₂ gas at 1000 K and 1 bar", "solid AlN from the Materials Project"]}, "unpaired_electrons": {"+4": 0, "+3": 1, "+2": 0, "-1": 1, "-2": 0}, "capture_of_a_carrier": {"charge_before": -1, "captures": "electron", "zero_phonon_line_eV": 2.14, "relaxation_energy_eV": 0.65, "mean_phonon_energy_meV": 67, "huang_rhys_factor": 9.7, "classical_barrier_to_nonradiative_capture_eV": 0.85, "emission_peak_if_radiative_eV": 1.48, "emission_width_at_300_K_eV": 0.53}}, "bader_charges": {"method": "Bader's partition of r²SCAN's density in our DFT code, on VASP's structures and spins, in units of e. They are usually much smaller than formal charges.", "by_the_cell's_charge": {"+4": {"guest": 0.77, "atom_that_it_replaces": 2.48, "nearest_neighbours": [{"element": "Al", "count": 2, "mean_charge": 2.48, "in_the_perfect_crystal": 2.48}, {"element": "N", "count": 5, "mean_charge": -1.64, "in_the_perfect_crystal": -2.34}]}, "+3": {"guest": 0.76, "atom_that_it_replaces": 2.48, "nearest_neighbours": [{"element": "Al", "count": 2, "mean_charge": 2.48, "in_the_perfect_crystal": 2.48}, {"element": "N", "count": 4, "mean_charge": -1.57, "in_the_perfect_crystal": -2.34}]}, "−2": {"guest": 0.7, "atom_that_it_replaces": 2.48, "nearest_neighbours": [{"element": "N", "count": 4, "mean_charge": -2.26, "in_the_perfect_crystal": -2.36}]}}}, "second_code": {"method": "Our DFT code repeated the stable states in r²SCAN as single points on VASP's structures and spins, with its own PAW files and its own energies of the elements. It then searched each for a lower electronic state, with the spin free and the atoms held. The structures, the band edges, any change in a larger supercell and any hydrogen-like estimate are taken from the first calculation, so those aren't checked. For a localised carrier only the closed shell at its structure was repeated, since its energy is taken from that.", "levels_above_valence_band": {"(+4/+3)": {"VASP_eV": 1.1, "dft_eV": 1.14, "difference_as_percent_of_the_gap": 1.1}, "(−1/−2)": {"VASP_eV": 1.57, "dft_eV": 1.56, "difference_as_percent_of_the_gap": -0.4}}, "formation_energy_from_the_elements_in_mid_gap": {"VASP_eV": 6.07, "dft_eV": 6.05}, "search_by_charge": {"+4": "It found no state more than 0.05 eV lower.", "+3": "It found no state more than 0.05 eV lower.", "−2": "It found no state more than 0.05 eV lower."}}, "g0w0": {"method": "Our DFT code ran G₀W₀ from r²SCAN, without spin–orbit coupling, on the host's own cell, with a k-mesh of 4×3×4, and on the defect's closed shells, with the supercell's 72 sites and one k-point. A closed shell's quasiparticle gives the level with the atoms held, and our own code corrects that for the cell's size, taking its charge as a point. VASP's energy of the relaxation that follows is added where an electron leaves, and subtracted where one arrives. A level that takes several electrons at once is the mean of its steps. These levels weren't converged in the cell's size or checked against measurements, and a d or f level can depend strongly on the functional from which G₀W₀ starts.", "host's_gap_eV": 4.09, "levels": {"(+4/+3)": {"r²SCAN's_level_as_percent_of_HSE06's_gap": 30, "G₀W₀'s_level_above_its_valence_band_eV": 1.13, "as_percent_of_its_gap": 28, "steps": [{"from_charge": 4, "to_charge": 3, "G₀W₀'s_level_with_the_atoms_held_eV": 1.66, "r²SCAN's_relaxation_energy_in_the_first_supercell_eV": 0.72, "change_in_a_larger_supercell_eV": 0.18}]}}}}, "HSE06": {"method": {"name": "HSE06 supercell at one k-point, with the atoms relaxed from where r²SCAN left them after a search in PBEsol, and corrected for its size, with r²SCAN's changes of energy in a larger supercell of 144 atoms", "program": "Our DFT code, after the semilocal runs in VASP 6.6.1, with our own scripts for the search, the relaxations and the size correction", "known_error": "As it's run here, against 18 measured levels of s and p elements on a site (13 in Si or Ge), this method was 0.08 eV off on average, or 9% of the gap (36% at worst), and mostly too high, where guessing mid-gap is 32% off. That passed our mark. The tests of the method as it's run here weren't blind: the calculation, and our rules for which values count, were refined after results on those cases had been seen, though nothing was fitted to them. It usually binds a localised hole less deeply than the study in r²SCAN does."}, "values": {"host_band_gap_eV": 3.73, "stable_charges": null, "transition_levels": [{"charges": "+4/+3", "above_valence_band_eV": 1.1, "below_conduction_band_eV": 2.63}, {"charges": "+3/-2", "above_valence_band_eV": null, "below_conduction_band_eV": null}]}}, "DD-RSH-CAM": {"method": {"name": "DD-RSH-CAM supercell at one k-point, with the atoms relaxed from where r²SCAN left them after a search in PBEsol, and corrected for its size, with r²SCAN's changes of energy in a larger supercell of 144 atoms", "program": "Our DFT code, after the semilocal runs in VASP 6.6.1, with our own scripts for the search, the relaxations and the size correction", "known_error": "As it's run here, against 16 measured levels of s and p elements on a site (13 in Si or Ge), this method was 0.10 eV off on average, or 10% of the gap (42% at worst), and mostly too high, where guessing mid-gap is 31% off. That passed our mark. It gave no value for 2 more. The tests of the method as it's run here weren't blind: the calculation, and our rules for which values count, were refined after results on those cases had been seen, though nothing was fitted to them. Localised holes have come out over 1 eV too deep, which for Li in MgO is over 150% of the measured depth."}, "values": {"host_band_gap_eV": 4.26, "stable_charges": null, "transition_levels": [{"charges": "+4/+3", "above_valence_band_eV": 1.54, "below_conduction_band_eV": 2.72}, {"charges": "+3/-1", "above_valence_band_eV": null, "below_conduction_band_eV": null}, {"charges": "-1/-2", "above_valence_band_eV": 2.07, "below_conduction_band_eV": 2.19}], "capture_of_a_carrier": {"charge_before": -1, "captures": "electron", "zero_phonon_line_eV": 2.19, "relaxation_energy_eV": 0.93, "mean_phonon_energy_meV": 62, "huang_rhys_factor": 14.9, "classical_barrier_to_nonradiative_capture_eV": 0.43, "emission_peak_if_radiative_eV": 1.26, "emission_width_at_300_K_eV": 0.62}}}}, "formation_energy_from_the_elements_in_mid_gap": {"about": "The guest comes from its element at 0 K, and any atom that it replaces returns to its own, so no compound limits their chemical potentials. The Fermi level is in the middle of HSE06's gap, and each method has its own lowest charge there. The elements have r²SCAN's structures and magnetic orders in each method, but for weak moments and moves worth under 0.05 eV, and any change that r²SCAN found in a larger supercell is added in each. Unless it's noted otherwise, the r²SCAN and rev-vdW-DF2 values are VASP's, shifted by our DFT code's difference from it on single points in r²SCAN. The HSE06 value comes from the same code and supercells as its levels, with no dispersion forces. The rev-vdW-DF2 value comes from single points in VASP on r²SCAN's structures and spins, at each charge within 0.5 eV of the lowest in r²SCAN. HSE06's and rev-vdW-DF2's formation energies haven't been checked against measurements.", "r²SCAN": {"program": "VASP, shifted towards our DFT code", "charge": -2, "energy_eV": 6.05}, "HSE06": {"no_value": "It isn't settled in this method."}, "rev-vdW-DF2": {"program": "VASP, shifted towards our DFT code", "charge": -2, "energy_eV": 5.75}, "agreement": {"on_the_sign": "they agree", "spread_eV": 0.3, "spread_as_percent_of_the_mean_size": 5}}, "explaining_quantities": {"about": "These are for the first supercell, and the charges that came out stable, except those whose energy is only an estimate. Each functional relaxes from the last one's structure, and stops once it's predicted to gain under 8 meV more (16 in r²SCAN, after its first step), so distances may be a few hundredths of an Å off its own minimum, or still the last one's. One k-point can split bonds that should be equal, by as much as 6% for a soft centre in a narrow gap, and so a splitting of that size doesn't show a real distortion. A guest's move off its site may be false too. Orbitals are Kohn–Sham ones at the supercell's one k-point, which misses the band edges, and count from that functional's own valence-band top with no correction for the cell's charge, so they aren't transition levels. The nearest atoms needn't all be bonded.", "host_band_edges_on_r²SCAN's_structure_with_the_mean_potentials_aligned": {"r²SCAN": {"valence_band_top_eV": 0.0, "conduction_band_bottom_eV": 2.99}, "HSE06": {"valence_band_top_eV": -0.67, "conduction_band_bottom_eV": 3.04}}, "host_static_permittivity_in_r²SCAN_principal_values": [9.7, 9.8, 11.6], "r²SCAN": {"moments_and_shares": "within VASP's atomic spheres", "nearest_atoms_of_the_replaced_atom_Å": {"N": [1.86, 1.95, 2.0, 2.0]}, "by_charge": {"+4": {"is_settled": false, "nearest_atoms_Å": {"N": [2.54, 2.79, 2.88, 2.97, 3.06, 3.14], "Al": [2.99, 2.99]}, "guest_off_its_site_Å": 1.8, "largest_move_of_a_host_atom_Å": 3.63, "the_cell's_moment_μB": 0, "highest_filled_orbital": {"eV": 0.09, "percent_on_the_guest": 0}, "lowest_empty_orbital": {"eV": 1.63, "percent_on_the_guest": 1}}, "+3": {"is_settled": false, "nearest_atoms_Å": {"N": [2.47, 2.78, 2.87, 2.91, 3.06], "Al": [2.98, 3.0]}, "guest_off_its_site_Å": 1.77, "largest_move_of_a_host_atom_Å": 3.67, "the_cell's_moment_μB": 1, "moment_on_the_guest_μB": 0.0, "highest_filled_orbital": {"eV": 1.21, "percent_on_the_guest": 1}, "lowest_empty_orbital": {"eV": 2.74, "percent_on_the_guest": 4}}, "-1": {"is_settled": false, "nearest_atoms_Å": {"N": [2.43, 2.46, 2.5, 2.51, 3.0], "Y": [3.03]}, "guest_off_its_site_Å": 0.2, "largest_move_of_a_host_atom_Å": 0.64, "percent_of_the_trapped_carrier_on_the_guest": 10}, "-2": {"is_settled": false, "nearest_atoms_Å": {"N": [2.47, 2.48, 2.49, 2.5, 3.03]}, "guest_off_its_site_Å": 0.09, "largest_move_of_a_host_atom_Å": 0.54, "the_cell's_moment_μB": 0, "highest_filled_orbital": {"percent_on_the_guest": 6}, "lowest_empty_orbital": {"eV": 3.76, "percent_on_the_guest": 1}}}}, "HSE06": {"moments_and_shares": "Hirshfeld's and Voronoi's, in our DFT code", "nearest_atoms_of_the_replaced_atom_Å": {"N": [1.86, 1.95, 2.0, 2.0]}, "by_charge": {"+4": {"is_settled": false, "nearest_atoms_Å": {"N": [2.53, 2.8, 2.88, 2.97, 3.05, 3.14], "Al": [2.99, 3.01]}, "guest_off_its_site_Å": 1.79, "largest_move_of_a_host_atom_Å": 3.59, "the_cell's_moment_μB": 0, "highest_filled_orbital": {"eV": 0.11, "percent_on_the_guest": 0}, "lowest_empty_orbital": {"eV": 2.86, "percent_on_the_guest": 1}}, "+3": {"is_settled": false, "nearest_atoms_Å": {"N": [2.46, 2.78, 2.87, 2.91, 3.05], "Al": [3.0, 3.0]}, "guest_off_its_site_Å": 1.77, "largest_move_of_a_host_atom_Å": 3.64, "the_cell's_moment_μB": 1, "moment_on_the_guest_μB": 0.01, "highest_filled_orbital": {"eV": 1.26, "percent_on_the_guest": 1}, "lowest_empty_orbital": {"eV": 3.74, "percent_on_the_guest": 4}}, "-2": {"is_settled": false, "nearest_atoms_Å": {"N": [2.47, 2.49, 2.49, 2.49, 3.03]}, "guest_off_its_site_Å": 0.08, "largest_move_of_a_host_atom_Å": 0.54, "the_cell's_moment_μB": 0, "highest_filled_orbital": {"percent_on_the_guest": 4}, "lowest_empty_orbital": {"eV": 4.53, "percent_on_the_guest": 1}}}}, "DD-RSH-CAM": {"moments_and_shares": "Hirshfeld's and Voronoi's, in our DFT code", "nearest_atoms_of_the_replaced_atom_Å": {"N": [1.86, 1.95, 2.0, 2.0]}, "by_charge": {"+4": {"is_settled": false, "nearest_atoms_Å": {"N": [2.53, 2.8, 2.87, 2.99, 3.03, 3.14], "Al": [2.98, 3.02]}, "guest_off_its_site_Å": 1.79, "largest_move_of_a_host_atom_Å": 3.57, "the_cell's_moment_μB": 0, "highest_filled_orbital": {"eV": 0.15, "percent_on_the_guest": 2}, "lowest_empty_orbital": {"eV": 3.78, "percent_on_the_guest": 1}}, "+3": {"is_settled": false, "nearest_atoms_Å": {"N": [2.46, 2.79, 2.87, 2.95, 3.03], "Al": [3.01, 3.01]}, "guest_off_its_site_Å": 1.76, "largest_move_of_a_host_atom_Å": 3.62, "the_cell's_moment_μB": 1, "moment_on_the_guest_μB": 0.01, "highest_filled_orbital": {"eV": 1.25, "percent_on_the_guest": 0}, "lowest_empty_orbital": {"eV": 4.59, "percent_on_the_guest": 6}}, "-1": {"is_settled": false, "nearest_atoms_Å": {"N": [2.41, 2.48, 2.49, 2.51, 3.0]}, "guest_off_its_site_Å": 0.17, "largest_move_of_a_host_atom_Å": 0.56, "the_cell's_moment_μB": 1, "moment_on_the_guest_μB": 0.05, "highest_filled_orbital": {"eV": 0.39, "percent_on_the_guest": 4}, "lowest_empty_orbital": {"eV": 3.14, "percent_on_the_guest": 6}}, "-2": {"is_settled": false, "nearest_atoms_Å": {"N": [2.47, 2.49, 2.49, 2.49, 3.03]}, "guest_off_its_site_Å": 0.09, "largest_move_of_a_host_atom_Å": 0.54, "the_cell's_moment_μB": 0, "highest_filled_orbital": {"eV": 0.51, "percent_on_the_guest": 4}, "lowest_empty_orbital": {"eV": 5.15, "percent_on_the_guest": 1}}}}}, "structure": {"host": {"relaxed_in": "r²SCAN", "relaxed_by": "our DFT code", "cell": {"a": 11.845, "b": 3.271, "c": 5.736, "beta": 118.34}, "sites": [["Y", "2a", 0, 0, 0], ["Al", "2a", 0.2359, 0, 0.8852], ["Al", "2a", 0.4979, 0, 0.4855], ["Al", "2a", 0.7508, 0, 0.414], ["N", "2a", 0.053, 0, 0.6809], ["N", "2a", 0.3036, 0, 0.2896], ["N", "2a", 0.5731, 0, 0.2669], ["N", "2a", 0.7878, 0, 0.784]], "starting_structure": "an ordered model of a disordered alloy, made by putting other elements into a structure from the Materials Project or the Crystallography Open Database and relaxing it with the learned potential PET-OMat"}, "defect_in_r²SCAN": {"supercell_vectors_Å": [[0.0, -9.812, 0.0], [9.133, 0.0, 5.029], [-8.634, -4.906, 5.067]], "the_16_nearest_atoms_from_the_guest_by_charge_Å": {"+4, not settled": [["N", -1.85, -0.8, 1.54], ["N", 1.02, -1.07, -2.37], ["N", -0.02, -2.88, 0.04], ["N", -2.78, -0.85, 0.63], ["Al", 2.35, 0.59, 1.74], ["Al", 0.07, 0.47, -2.96], ["N", 1.73, -1.09, 2.28], ["N", 3.08, 0.58, 0.11], ["Al", -1.53, 2.74, 1.07], ["Al", 1.54, -2.71, 1.2], ["Al", 0.08, -2.74, -1.9], ["Y", 2.93, -1.08, -1.21], ["N", 0.84, 2.14, -2.52], ["Y", -3.17, 0.58, -1.21], ["N", -1.78, 0.61, -2.91], ["N", 1.68, 2.23, 2.3]], "+3, not settled": [["N", -1.81, -0.63, 1.56], ["N", 1.04, -1.03, -2.36], ["N", 0.02, -2.87, 0.04], ["N", -2.74, -0.79, 0.56], ["Al", 0.09, 0.52, -2.94], ["Al", 2.35, 0.63, 1.76], ["N", 1.74, -1.05, 2.29], ["N", 3.09, 0.63, 0.12], ["Al", 0.09, -2.71, -1.89], ["Al", 1.56, -2.67, 1.22], ["Y", 2.93, -1.04, -1.18], ["Al", -1.52, 2.76, 1.09], ["Y", -3.15, 0.64, -1.16], ["N", 0.86, 2.19, -2.51], ["N", -1.76, 0.66, -2.89], ["N", 1.69, 2.28, 2.32]], "-1, not settled": [["N", -0.92, 0.0, 2.25], ["N", -2.2, 0.0, -1.09], ["N", 1.18, -1.97, -0.99], ["N", 1.18, 1.98, -0.99], ["N", 2.79, 0.0, 1.11], ["Y", 1.29, 0.0, 2.74], ["Al", 2.72, 1.68, 0.13], ["Al", 2.72, -1.68, 0.13], ["Al", 0.01, -3.28, -0.24], ["Al", 0.0, 3.29, -0.24], ["Al", -1.65, -1.72, 2.35], ["Al", -1.65, 1.72, 2.35], ["Y", -1.92, 1.65, -2.29], ["Y", -1.92, -1.65, -2.3], ["Al", -3.42, 0.0, 0.2], ["Al", 1.23, -1.68, -2.88]], "-2, not settled": [["N", -2.26, 0.0, -1.0], ["N", -0.85, 0.0, 2.34], ["N", 1.2, -2.01, -0.85], ["N", 1.19, 2.02, -0.85], ["N", 2.76, 0.0, 1.25], ["Y", 1.23, 0.0, 2.89], ["Al", 2.71, 1.69, 0.28], ["Al", 2.71, -1.68, 0.28], ["Al", -0.01, -3.28, -0.09], ["Al", -0.01, 3.29, -0.09], ["Y", -1.96, 1.66, -2.16], ["Y", -1.97, -1.66, -2.17], ["Al", -1.62, -1.63, 2.48], ["Al", -1.62, 1.64, 2.48], ["Al", -3.42, 0.0, 0.35], ["Al", 1.22, -1.69, -2.74]]}}}, "notes": {"on all the methods": ["Charges from +4 to −2 were calculated, in a supercell of 72 atoms whose images lie 9.8 Å apart. There, at one mean-value k-point, away from Γ, VASP relaxed 192 defect structures with PBEsol, and then, with r²SCAN, the best at each charge that the defect held. A relaxation stops, often at its first step in the second functional, once it is predicted to gain under 4 meV more in the first or 8 meV in the second (16 after its first step), and that gain is counted. One that runs out of steps may have up to 50 meV left. The size correction (after Kumagai and Oba) uses a static permittivity of 9.7 to 11.6 by axis. Of the structures in PBEsol, 44 began from random distortions on the reported site, at charges of +4, +3, 0, −1 and −2, and 21 of these came to no usable end. Where PBEsol left other forms near the best there, the lowest few were relaxed in r²SCAN too. Last, six in PBEsol began from the best structure of a nearby charge. That stage found no clearly lower state that is counted. Each of three sites of Al had its own search through the charges. The numbers here are for the site Al3, on which the defect costs least in r²SCAN, to within 0.05 eV, at a charge of +3.", "The levels on the other sites are only for information, and are from r²SCAN's energies in the first supercell, counted from HSE06's valence-band top. On Al1 it costs 1.03 eV less in mid-gap, and has (+4/+2) at 0.56 eV; (+2/−1) at 0.60 eV; (−1/−2) at 1.56 eV. On Al2 it costs 0.48 eV more in mid-gap, and has (+4/+3) at 0.30 eV; (+3/+2) at 0.45 eV; (+2/−1) at 1.11 eV; (−1/−2) at 1.50 eV, though that isn't settled. On Al2 the levels aren't settled, since at a charge of 0 a run didn't finish or didn't settle. So a lower state on another site may have been missed.", "This K has no valence electron left to give once the defect's charge is −2, so at +4 the further holes are on the host's atoms.", "Only the nearest neighbours are listed, so longer bonds may be left out.", "An element's sites are numbered in the order in which the structure lists them.", "Every value leaves out spin–orbit coupling, which in r²SCAN hardly changes the host's gap.", "The host was relaxed with its symmetry kept. On a coarser k-mesh that both codes took, VASP's gap with the supercell's PAW files differs from our DFT code's in HSE06 by −0.021 eV (−0.6%), and in DD-RSH-CAM by −0.032 eV (−0.8%).", "DD-RSH-CAM's share of exact exchange comes from the electronic permittivity in r²SCAN, and wasn't made self-consistent. Fitted to the screening in the random-phase approximation on r²SCAN's bands, its inverse range is 1.39 Å⁻¹.", "The search can still miss a lower structure. In 91 settled defects of a random sample, twelve further random starting structures at each charge that they held lowered the least energy at some Fermi level by over 0.1 eV in 11, in r²SCAN's first supercell. The median of those falls was 0.4 eV (17% of the gap), and the largest 1.9 eV. Counting unstable charges too, 27 of 424 states fell by over 0.1 eV. This record's values include no such further random structures.", "To scale any error here, 0.1 eV is 2.7% of this crystal's gap in HSE06. The tests and other runs of ours that the methods' notes cite mostly used earlier builds of the programs."], "on r²SCAN": ["Aligned by the mean electrostatic potential, HSE06's valence-band top lies 0.67 eV below r²SCAN's, and its conduction-band bottom 0.05 eV above r²SCAN's, whose gap is 2.99 eV with the supercell's settings. Unless it is said below, a deep level stays put while those edges move, so its depth changes by that edge's shift.", "With r²SCAN, VASP also relaxed the states that are stable or nearly so in a larger supercell, of 144 atoms whose images lie 12.4 Å apart, and corrected them likewise. That changed their energies by −0.34 eV at +4, −0.16 eV at +3, −0.10 eV at +2, +0.08 eV at +1, −0.08 eV at 0, −0.13 eV at −1, −0.07 eV at −1 with the hole trapped, −0.14 eV at −1 with the hole trapped in another way and −0.25 eV at −2. The results include those changes, while the structures are the first cell's. Any other charge takes the change of the nearest one that was repeated without a trapped carrier. Counting from the valence-band top, the first cell alone gave (+4/+3) at 0.92 eV; (+3/−1) at 1.43 eV; (−1/−2) at 1.70 eV. Not all of that is settled. A still larger cell might move (+4/+3), (−1/−2) and the formation energy by up to as much again, either way.", "At the level (−1/−2) the hole is localised on a single N (one with 2 Al, 1 K and 1 Y neighbours). Its energy is taken from the orbital that it empties, in the distorted cell with that orbital filled, since r²SCAN would spread it out, and moves with the valence-band top from r²SCAN to HSE06.", "At a charge of −2, it has 4 N at 2.47 to 2.50 Å, where Al had 4 N at 1.86 to 2.00 Å. At a charge of +3, with one unpaired electron and 56% of the atoms' spin on one N, it has 4 N at 2.47 to 2.91 Å and 2 Al at 2.99 Å, where Al had 4 N at 1.86 to 2.00 Å (of which 1 N is now 3.76 Å away), and lies 1.8 Å off the site, and one N atom has moved 3.7 Å off its site, and two N have formed a bond of 1.38 Å. At a charge of +4, it has 5 N at 2.54 to 3.06 Å and 2 Al at 2.99 Å, where Al had 5 N at 1.86 to 3.16 Å (of which 1 N is now 3.73 Å away), and lies 1.8 Å off the site, and one N atom has moved 3.6 Å off its site, and two N have formed a bond of 1.30 Å. At a charge of −1 the defect has the localised hole. 62% of its orbital is on one N, with 10% on one K and 6% on one Y nearby. The N's 2 bonds to Al, of 1.81 Å, lengthen by 0.06 Å, its bond to Y, of 2.15 Å, lengthens by 0.11 Å, and its bond to K, of 2.48 Å, shortens by 0.05 Å.", "These energies put the crystal 276 meV per atom above its competing phases of other formulas, so it is taken as level with them, which narrows the chemical potentials' range or fixes them.", "At a charge of −1 the defect can capture an electron from the conduction-band bottom, which frees 2.14 eV. The atoms then move, by 1.5 amu^½ Å in mass-weighted distance, and give 0.65 eV to phonons, so the emission peaks at 1.48 eV. That relaxation includes its change of +0.01 eV from the first supercell to the larger one in r²SCAN, since that cell changed the two charges' energies unequally. Of the first supercell's 0.64 eV, 0.21 eV is the correction for the cell's size, mostly for the ions' polarisation beyond it. The motion and its forces are only those within the cell. By the forces that set off that motion, the phonons' mean energy is 67 meV, and so the Huang–Rhys factor is 9.7. That makes the band 0.49 eV wide at half its height in the cold, and 0.53 eV at 300 K. The two states' parabolas cross 0.85 eV up, which is the classical barrier to capture without light. Any error in HSE06's gap passes into these energies. Stiff modes rule the phonons' mean energy, so the Huang–Rhys factor is a lower bound. In our tests of an earlier version of this method in GaN, emission peaks were 0.15 to 0.9 eV too low, or 4 to 26% of its gap.", "The closed shell at a charge of +2 came out unstable beside a stable open one, from whose structure it may not have been started. So a lower form or spin of it may have been missed, and its energy and levels aren't settled. By this method a hole also traps itself in the perfect crystal, by perhaps 0.18 eV, so no more than the rest of its depth binds it to the defect.", "These numbers aren't settled, and are only for information. The charges that came out stable are +4, +3, −1 and −2. With the Fermi level at the valence-band top, the formation energy came out at 2.38 eV at a charge of +2. Counted from the valence-band top, the runs put the level (+3/−1) at 1.44 eV.", "With the Fermi level at the valence-band top, the formation energy is 4.46 eV at a charge of +1. By these runs that charge is never stable.", "N₂ is taken as no richer than at 1000 K and 1 bar, and all else is at 0 K. With the Fermi level less than 0.22 eV above the valence-band top its energy is below zero, so it would form until it had pushed the Fermi level back. No growth is in equilibrium with so unstable a crystal. ", "The size correction reaches 2.9 eV in the first supercell, so the energy at a charge of +4 and +3 is less sure. Its structure at a charge of +2 isn't described here, and may differ by bonds that are broken or made. HSE06 often makes so wide a gap too narrow, by a few tenths of an eV or, in the widest, by over 2 eV, so levels may lie further from one edge or both than is given, and one just inside the true gap may be missed. The edges' error also passes into the formation energies of charged states, and of those with a shallow or localised carrier.", "The chemical potentials rest on energies at 0 K in r²SCAN, by our DFT code, of the elements, the host and any competing phases, each relaxed within its symmetry and searched for lower magnetic states in small cells. Those phases were picked from lists of known and predicted crystals by earlier calculations and learned potentials' estimates, so one may have been missed. Unmeasured cells that seem to be only the host with a little of the guest weren't counted."], "on HSE06": ["Our DFT code then relaxed the perfect cell and eight of the defect's structures in HSE06, on the same lattice. The perfect cell's atoms moved by up to 0.01 Å, which gained 0.02 eV, and the defect's structures were given the same moves beforehand. The valence-band top and the gap of 3.73 eV are HSE06's by our DFT code for the crystal's own cell, whose atoms were relaxed likewise, but on a k-mesh and with its symmetry kept. That widened the gap by 0.02 eV.", "The study in r²SCAN has these doubts. The closed shell at a charge of +2 came out unstable beside a stable open one, from whose structure it may not have been started. So a lower form or spin of it may have been missed, and its energy and levels aren't settled. By this method a hole also traps itself in the perfect crystal, by perhaps 0.18 eV, so no more than the rest of its depth binds it to the defect. The hybrid started only from its structures, so a level beside a charge of +2 isn't settled here either.", "At each structure's end our DFT code searched for a lower electronic state, with the net spin free. The atoms were held in that search, so it can miss a state that is lower only once they have moved. For the states that count it found none more than 0.03 eV lower.", "With r²SCAN, VASP also relaxed the states that are stable or nearly so in a larger supercell, of 144 atoms whose images lie 12.4 Å apart, and corrected them likewise. That changed their energies by −0.34 eV at +4, −0.16 eV at +3, −0.10 eV at +2, +0.08 eV at +1, −0.08 eV at 0, −0.14 eV at −1 and −0.25 eV at −2. HSE06 wasn't run in that cell, and its energies at those charges are given the same changes. A still larger cell might move a level by up to as much again, either way. Any other charge takes the change of the nearest one that was repeated without a trapped carrier. Where its own hole is spread and not trapped, that state takes the change of the one without it.", "As the Fermi level rises through the gap, the defect's charge seems to go from +4 to +3, then −2. (+4/+3) lies 1.10 eV above the valence-band top and 2.63 eV below the conduction-band bottom. (+3/−2) isn't settled, and came out 1.50 eV above the valence-band top and 2.23 eV below the conduction-band bottom. It takes more than one electron at once (negative U), and there the charge +2 lies 0.68 eV higher, +1 lies 1.67 eV higher, 0 lies 0.43 eV higher and −1 lies 0.04 eV higher.", "Counting from the valence-band top, the study from r²SCAN's energies, in HSE06's gap of 3.71 eV on r²SCAN's structure, has (+4/+3) at 1.10 eV; (+3/−1) at 1.44 eV; (−1/−2) at 1.57 eV. That study's energy at a charge of −1 isn't plain r²SCAN's, whose self-interaction tends to spread a carrier. The trapped hole's energy is taken from its orbital, as calculated in the same structure without that carrier. Not all of that study's levels are settled.", "At a charge of −2, it has 4 N at 2.47 to 2.49 Å, where Al had 4 N at 1.86 to 2.00 Å. At a charge of +3, with one unpaired electron and 49% of the atoms' spin on one N, it has 4 N at 2.46 to 2.91 Å and 1 Al at 3.00 Å, where Al had 4 N at 1.86 to 2.00 Å (of which 1 N is now 3.73 Å away), and lies 1.8 Å off the site, and one N atom has moved 3.6 Å off its site, and two N have formed a bond of 1.38 Å. At a charge of +4, it has 5 N at 2.53 to 3.05 Å and 2 Al at 3.00 Å, where Al had 5 N at 1.86 to 3.15 Å (of which 1 N is now 3.68 Å away), and lies 1.8 Å off the site, and one N atom has moved 3.6 Å off its site, and two N have formed a bond of 1.27 Å.", "The defect's own relaxation in HSE06 gained 0.08 eV at +4, 0.04 eV at +3, 0.04 eV at +2, 0.11 eV at +1, 0.16 eV at 0, 0.18 eV at −1 and 0.01 eV at −2. With self-interaction taken out, the study in r²SCAN traps a hole 1.57 eV from the valence-band top, at a charge of −1. Methods can differ by half an eV or more on such a carrier, even on one structure.", "The following capture's numbers are only for information, and aren't settled, since one of its two states isn't counted as stable. At a charge of −1 the defect can capture an electron from the conduction-band bottom, which frees 2.27 eV. That relaxation includes its change of +0.01 eV from the first supercell to the larger one in r²SCAN, since that cell changed the two charges' energies unequally. Of the first supercell's 0.93 eV, 0.21 eV is the correction for the cell's size, mostly for the ions' polarisation beyond it. The motion and its forces are only those within the cell. By the forces that set off that motion, the phonons' mean energy is 62 meV, and so the Huang–Rhys factor is 15. That makes the band 0.57 eV wide at half its height in the cold, and 0.62 eV at 300 K. The two states' parabolas cross 0.48 eV up, which is the classical barrier to capture without light. Any error in HSE06's gap passes into these energies. This capture is at the level (−1/−2), 1.46 eV above the valence-band top and 2.27 eV below the conduction-band bottom. That isn't among the levels above, since the state at a charge of −1 misses being stable by 0.04 eV where it comes nearest. In that state, with one unpaired electron and 72% of the atoms' spin on one N, it has 4 N at 2.41 to 2.51 Å, where Al had 4 N at 1.86 to 2.00 Å.", "HSE06 often makes so wide a gap too narrow, by a few tenths of an eV or, in the widest, by over 2 eV, so levels may lie further from one edge or both than is given, and one just inside the true gap may be missed.", "The search can miss holes that are trapped on separate anions, and the hybrid was given a further start for them only where its notes say so, on one choice of atoms. So a state with several holes may lie lower than any here, by some tenths of an eV or more, which would move or add levels on the valence band's side."], "on DD-RSH-CAM": ["Our DFT code then relaxed the perfect cell and eight of the defect's structures in DD-RSH-CAM, on the same lattice. The perfect cell's atoms moved by up to 0.01 Å, which gained 0.03 eV, and the defect's structures were given the same moves beforehand. The valence-band top and the gap of 4.26 eV are DD-RSH-CAM's by our DFT code for the crystal's own cell, whose atoms were relaxed likewise, but on a k-mesh and with its symmetry kept. That widened the gap by 0.04 eV. DD-RSH-CAM's share of exact exchange falls from 100% at short range to 20% at long range, which is the inverse of the crystal's electronic permittivity, and is half way between at 0.3 Å.", "The study in r²SCAN has these doubts. The closed shell at a charge of +2 came out unstable beside a stable open one, from whose structure it may not have been started. So a lower form or spin of it may have been missed, and its energy and levels aren't settled. By this method a hole also traps itself in the perfect crystal, by perhaps 0.18 eV, so no more than the rest of its depth binds it to the defect. The hybrid started only from its structures, so a level beside a charge of +2 isn't settled here either.", "At each structure's end our DFT code searched for a lower electronic state, with the net spin free. The atoms were held in that search, so it can miss a state that is lower only once they have moved. For the states that count it found none more than 0.03 eV lower.", "With r²SCAN, VASP also relaxed the states that are stable or nearly so in a larger supercell, of 144 atoms whose images lie 12.4 Å apart, and corrected them likewise. That changed their energies by −0.34 eV at +4, −0.16 eV at +3, −0.10 eV at +2, +0.08 eV at +1, −0.08 eV at 0, −0.14 eV at −1 and −0.25 eV at −2. DD-RSH-CAM wasn't run in that cell, and its energies at those charges are given the same changes. A still larger cell might move a level by up to as much again, either way. Any other charge takes the change of the nearest one that was repeated without a trapped carrier. Where its own hole is spread and not trapped, that state takes the change of the one without it.", "As the Fermi level rises through the gap, the defect's charge seems to go from +4 to +3, then −1, then −2. (+4/+3) lies 1.54 eV above the valence-band top and 2.72 eV below the conduction-band bottom. (+3/−1) isn't settled, and came out 1.98 eV above the valence-band top and 2.28 eV below the conduction-band bottom. It takes more than one electron at once (negative U), and there the charge +2 lies 0.78 eV higher, +1 lies 1.89 eV higher and 0 lies 0.27 eV higher. (−1/−2) lies 2.07 eV above the valence-band top and 2.19 eV below the conduction-band bottom.", "Counting from the valence-band top, the study from r²SCAN's energies, in HSE06's gap of 3.7 eV, has (+4/+3) at 1.10 eV; (+3/−1) at 1.44 eV; (−1/−2) at 1.57 eV. That puts (+4/+3) 2.61 eV, (+3/−1) 2.27 eV and (−1/−2) 2.14 eV below HSE06's conduction-band bottom. That study's energy at a charge of −1 isn't plain r²SCAN's, whose self-interaction tends to spread a carrier. The trapped hole's energy is taken from its orbital, as calculated in the same structure without that carrier. Not all of that study's levels are settled.", "At a charge of −2, it has 4 N at 2.49 Å, where Al had 4 N at 1.86 to 2.00 Å. At a charge of −1, with one unpaired electron and 76% of the atoms' spin on one N, it has 4 N at 2.41 to 2.51 Å, where Al had 4 N at 1.86 to 2.00 Å. At a charge of +3, with one unpaired electron and 53% of the atoms' spin on one N, it has 4 N at 2.46 to 2.95 Å, where Al had 4 N at 1.86 to 2.00 Å (of which 1 N is now 3.70 Å away), and lies 1.8 Å off the site, and one N atom has moved 3.6 Å off its site, and two N have formed a bond of 1.37 Å. At a charge of +4, it has 5 N at 2.53 to 3.03 Å and 2 Al at 2.98 to 3.02 Å, where Al had 5 N at 1.86 to 3.16 Å (of which 1 N is now 3.65 Å away), and lies 1.8 Å off the site, and one N atom has moved 3.6 Å off its site, and two N have formed a bond of 1.26 Å.", "The defect's own relaxation in DD-RSH-CAM gained 0.17 eV at +4, 0.08 eV at +3, 0.09 eV at +2, 0.23 eV at +1, 0.24 eV at 0, 0.29 eV at −1 and 0.02 eV at −2. With self-interaction taken out, the study in r²SCAN traps a hole 1.57 eV from the valence-band top, at a charge of −1. Methods can differ by half an eV or more on such a carrier, even on one structure.", "At a charge of −1 the defect can capture an electron from the conduction-band bottom, which frees 2.19 eV. The atoms then move, by 2.0 amu^½ Å in mass-weighted distance, and give 0.93 eV to phonons, so the emission peaks at 1.26 eV. That relaxation includes its change of +0.01 eV from the first supercell to the larger one in r²SCAN, since that cell changed the two charges' energies unequally. Of the first supercell's 0.92 eV, 0.21 eV is the correction for the cell's size, mostly for the ions' polarisation beyond it. The motion and its forces are only those within the cell. By the forces that set off that motion, the phonons' mean energy is 62 meV, and so the Huang–Rhys factor is 15. That makes the band 0.57 eV wide at half its height in the cold, and 0.62 eV at 300 K. The two states' parabolas cross 0.43 eV up, which is the classical barrier to capture without light. Any error in DD-RSH-CAM's gap passes into these energies. Stiff modes rule the phonons' mean energy, so the Huang–Rhys factor is a lower bound. This hybrid's light, as it's calculated here, wasn't checked against measurement.", "The search can miss holes that are trapped on separate anions, and the hybrid was given a further start for them only where its notes say so, on one choice of atoms. So a state with several holes may lie lower than any here, by some tenths of an eV or more, which would move or add levels on the valence band's side."]}, "run_times": ["HSE06 single point, with a search for lower states, in our DFT code, 2 runs (72 atoms): 127 to 175 s each on 8 vCPUs (AMD EPYC).", "HSE06 relaxation, with a search for lower states, in our DFT code, 9 runs (72 atoms): 117 to 2,972 s each on 8 vCPUs (AMD EPYC, Intel Xeon).", "HSE06 band edges of the host in our DFT code (8 atoms): 15 s on 16 vCPUs (AMD EPYC).", "HSE06 relaxation of the host's own cell in our DFT code (8 atoms): 34 s on 8 vCPUs (AMD EPYC).", "HSE06 band edges of the host in our DFT code (8 atoms): 35 s on 8 vCPUs (Intel Xeon).", "DD-RSH-CAM single point, with a search for lower states, in our DFT code, 2 runs (72 atoms): 141 to 261 s each on 8 vCPUs (AMD EPYC).", "DD-RSH-CAM relaxation, with a search for lower states, in our DFT code, 9 runs (72 atoms): 179 to 2,507 s each on 8 vCPUs (AMD EPYC, Intel Xeon).", "DD-RSH-CAM band edges of the host in our DFT code (8 atoms): 25 s on 16 vCPUs (AMD EPYC).", "DD-RSH-CAM relaxation of the host's own cell in our DFT code (8 atoms): 42 s on 8 vCPUs (AMD EPYC).", "DD-RSH-CAM band edges of the host in our DFT code (8 atoms): 39 s on 8 vCPUs (AMD EPYC).", "HSE06 single point of a reference in our DFT code, 2 runs (1 atoms): 12 to 30 s each on 8 vCPUs (AMD EPYC).", "r²SCAN single point, with a search for lower states, in our DFT code, 5 runs (72 atoms): 29 to 95 s each on 8 vCPUs (AMD EPYC).", "r²SCAN single point of a reference in our DFT code, 2 runs (1 atoms): 3 to 5 s each on 8 vCPUs (AMD EPYC).", "G₀W₀ of the host in our DFT code (8 atoms): 34 s on 16 vCPUs (Intel Xeon).", "G₀W₀ of a doped supercell in our DFT code (72 atoms): 30 s on 16 vCPUs (AMD EPYC)."]}